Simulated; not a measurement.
{"formula": "VRh4Pt4", "space_group": "I4/mmm", "property": "orbital make-up of the electronic states", "method": {"name": "r²SCAN, with Löwdin's projections of the states", "program": "our DFT code", "known_error": "In our tests on 61 crystals, our DFT code and VASP agreed within 0.05 eV on a centre and 1 point on a share nine times in ten, but another choice of orbitals often changes a share by 10 to 60% of itself, and typically moves a centre by 0.1 eV, or by 0.3 for an early metal's d and 0.7 for a metal's p."}, "notes": ["Our DFT code projects the states on free atoms' orbitals, made orthogonal by Löwdin's method, and our own script averages over energy, so counts and shares are approximate.", "A shell's centre is the mean energy of the middle 80% of its filled states, over all its element's atoms, and its marks are the means around their 10% and 90% points. Its count includes its share of the bonds, so a formally empty shell has one too.", "Energies are from the Fermi level, and states are counted down to −12 eV, or −17 for V 3d. A shell may have gaps between its marks, so its centre is a mean and needn't be a level. Weight in a distant band can pull a mark far out, and the centre too.", "Densities of states are of both spins, and are converged to about 5%, except beside narrow peaks and in dips. Those at the Fermi level are averaged over about 0.1 eV, so beside a steep edge they take in its tail.", "The rest of the states lies in shells that aren't named, such as most elements' outer s, or in no orbital, as between the atoms. Most metals' empty p shells aren't projected on, so their neighbours' counts and shares take in part of that weight.", "These states are calculated without spin–orbit coupling, which would split Pt 5d."], "values": {"filled_shells": {"V 3d": {"electrons_per_atom": 3.7, "centre_eV": -2.63, "lower_mark_eV": -5.4, "upper_mark_eV": -0.7}, "Rh 4d": {"electrons_per_atom": 8.2, "centre_eV": -3.03, "lower_mark_eV": -5.7, "upper_mark_eV": -0.7}, "Pt 5d": {"electrons_per_atom": 8.9, "centre_eV": -3.82, "lower_mark_eV": -6.2, "upper_mark_eV": -1.2}}, "states_at_the_fermi_level_per_eV_per_atom": 0.76, "mean_states_per_eV_per_atom_in_ranges_from_the_fermi_level": {"−1.5 to 0 eV": 1.1, "−0.3 to 0 eV": 0.78, "0 to 0.3 eV": 0.83, "0 to 1.5 eV": 1.04}, "shares_at_the_fermi_level_percent": {"Rh 4d": 55, "Pt 5d": 31, "V 3d": 5, "the rest": 9}, "states_at_the_fermi_level_per_eV_per_atom_of_its_element": {"V 3d": 0.37, "Rh 4d": 0.94, "Pt 5d": 0.52}}, "structure": {"cell": {"a": 8.196, "c": 3.821}, "sites": [["V", "2a", 0, 0, 0], ["Rh", "8h", 0.3412, 0.3412, 0], ["Pt", "8i", 0.325, 0, 0]], "relaxed_in": "r²SCAN", "starting_structure": "a calculated one, made by putting other elements into a structure from the Materials Project or the Crystallography Open Database and relaxing it with the learned potential PET-OMat"}, "ground_state": {"method": "r²SCAN", "program": "our DFT code", "energy_above_hull_meV_per_atom": 0, "magnetic_order": "none"}, "notes_on_the_results": {"notes": ["Within 1.5 eV of the Fermi level the density of states, per eV and atom and averaged over about 0.1 eV, is highest (1.77) at +1.05 eV. It stays above half of that from +0.88 to +1.33 eV. Within 1.5 eV of the Fermi level it is lowest (0.60) at the upper end of that range."]}, "run_times": {"this_property": ["Our DFT code, r²SCAN single point with density of states (9 atoms, 10×10×10 k-mesh, 19×19×19 k-mesh for the density of states): 36 s on 16 vCPUs (AMD EPYC)."]}}